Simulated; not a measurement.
{"formula": "Nb2Te", "space_group": "P4/nmm", "property": "phonon-limited electrical resistivity", "method": {"name": "An attempt at harmonic phonons and their coupling to the electrons by linear response in PBEsol, with spin–orbit coupling, and then at the Boltzmann equation, whose result our own script scales to the converged plasma energy", "program": "dft"}, "notes": ["The second relaxation and the linear response have no dispersion forces.", "The second relaxation has no spin–orbit coupling.", "It's in PBEsol since we don't run r²SCAN's linear response with spin–orbit coupling."], "caution": "Some of these results are doubtful; see the notes after them.", "values": {"resistivity_300K_microohm_cm": null}, "structure": {"origin_choice": 2, "cell": {"a": 3.48, "c": 10.699}, "sites": [["Nb", "2c", 0.25, 0.25, 0.0704], ["Nb", "2c", 0.25, 0.25, 0.7825], ["Te", "2c", 0.25, 0.25, 0.3528]], "relaxed_in": "r²SCAN+rVV10", "starting_structure": "a calculated one, made by putting other elements into a structure from the Materials Project or the Crystallography Open Database and relaxing it with the learned potential PET-OMat"}, "ground_state": {"method": "r²SCAN+rVV10", "program": "dft", "energy_above_hull_meV_per_atom": 3, "magnetic_order": "none"}, "notes_on_the_results": {"notes": ["No value is given. Its Fermi surface has features that are too fine for the mesh. There were 3 runs, in which the phonons' mesh, the k-points and the Fermi surface's mesh stood for supercells of the following widths. At 14, 28 and 83 Å, the Fermi surface wasn't well resolved, and λ was 1.01. At 14, 28 and 110 Å, the same happened. At 14, 28 and 166 Å, the same happened. No larger mesh was tried, by our limits on a calculation's memory and time.", "The run's numbers follow all the same. They may be far off.", "The DFT code relaxed the crystal again in PBEsol, where its volume is 2.8% smaller. Linear response gave its harmonic phonons and their coupling to the electrons, with spin–orbit coupling, on a mesh that stands for a supercell 14 Å wide. The electrons' smearing of 0.4 eV, with which the phonons were calculated, can hide a weak charge-density wave. For the sums over the Fermi surface, the phonons and their coupling were interpolated onto a much denser mesh.", "By the Boltzmann equation, phonons give a perfect crystal 129 μΩ cm at 300 K, as the inverse of its mean conductivity. It is 104 in the plane of a and b, and 244 along c.", "Carriers, in PBEsol: a plasma energy of 2.40 eV, 1.12 states per eV per atom at the Fermi level, and a root mean square speed of 0.20 × 10⁶ m/s. The plasma energy is a root mean square over directions. It is 2.60 in the plane of a and b, and 1.95 along c. The density of states is averaged over much less than 0.1 eV, and a mean over that range differs from it.", "Scattering: λ = 1.01, and λ_tr = 1.07 with each collision counted by how much it turns the current. Half of λ_tr comes from phonons under 15.3 meV. The lifetime, by Drude's formula, is 6.60 fs.", "In μΩ cm, the resistivity is 1207 λ_tr over the square of the plasma energy in eV, times 0.96 for how fully 300 K excites the phonons, and times 0.60 for the rest: the current favours the states that scatter least, and the bands change within kT of the Fermi level. With only the temperature and the phonons' excitation changed, as in Ziman's formula, it rises by 0.358% per K at 300 K, and falls to 21.4 μΩ cm at 77 K, where that formula errs high. Half of the resistivity at 77 K comes from phonons under 11.7 meV.", "The mean free path, weighted by the current, is 2.74 nm. That is so short that a real crystal's resistivity would begin to saturate, below this value. A square wire 8 nm wide along a, the best of three directions at right angles, would have 131 μΩ cm, if its walls scatter every electron diffusely. Wires in other directions may differ: in our two tests on cubic metals, they gave up to 7% more in NiAl, and about twice as much in ReO₃.", "By Drude's formula, the resistivity is scaled from the plasma energy on the Fermi surface's mesh to the converged one. The mean free path isn't scaled, and its change with the mesh isn't given. With an eighth of the points on the mesh for the Fermi surface, the resistivity comes out within 1%, and the wire's differs by under 1%. The density of states on the mesh for the Fermi surface is 12% above the converged one, so λ is probably about as much too high. The figure that is given for the states at the Fermi level is the converged one, and not the mesh's. These numbers are from the run at 14, 28 and 166 Å. At q = (0, 0, 0.5), q = (0.5, 0, 0.5) and q = (0.5, 0.5, 0.5) in the reciprocal axes of the cell that is given, where a distortion would double the primitive cell, the phonons are merely interpolated, so an instability there could be missed.", "The Fermi level lies on a narrow peak, where the density of states is 59% above its mean over about 0.2 eV either way. The smeared phonons don't feel that peak, and scattering would wash it out, so λ may be too high. Spin fluctuations are left out, and if they are strong here they would add to the resistivity."], "on_the_method": {"known_error": "In our tests on 16 heavy metals it gave 0.6 to 1.3 times the measured resistivities, and typically 0.85 times. Those runs had passed the checks that this one failed."}}, "run_times": {"this_property": ["PBEsol single point (6 atoms, 100 k-points): 5 s on 4 vCPUs (AMD EPYC).", "PBEsol relaxation, 2 runs (6 atoms, 7 steps): 12 s (288 k-points) and 21 s (726 k-points) on 4 vCPUs (AMD EPYC).", "PBEsol+SOC DFPT electron–phonon coupling with its ground state, Boltzmann resistivity and Eliashberg equations, 3 runs (6 atoms, 128 k-points, 16-point q-mesh): from 37 min (8,192-point fine k- and q-mesh) to 51 min (27,648-point fine k- and q-mesh) on 60 vCPUs (AMD EPYC), summing to 2.1 h.", "Together these used 127 vCPU-hours."]}}